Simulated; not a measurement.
{"formula": "K5H3Br2", "space_group": "C2/m", "property": "relaxed structure and formation energy", "method": {"name": "r²SCAN+rVV10", "program": "dft"}, "notes": ["A learned potential took the relaxation's first steps, and DFT finished it. No distortion of lower symmetry was looked for, except any that an order of spins or orbitals brings, so the crystal may be unstable against one.", "The hull is built from a list of measured and predicted phases of these elements, in the same method. Most of those were relaxed by a learned potential and then loosely by DFT, which in a few left the potential's cell as it was.", "The formation energy leaves out zero-point energy, which matters with so much hydrogen.", "A label such as K1 counts that element's sites, in the structure's order.", "The formation energy is relative to bcc K, H₂ molecules and solid Br₂.", "Our list of phases has no other structure of this formula, so none was compared.", "The gap in r²SCAN+rVV10 is typically 20 to 30% too narrow, by our tests."], "values": {"formation_energy_eV_per_atom": -0.96, "energy_above_hull_meV_per_atom": 17, "cohesive_energy_eV_per_atom": 2.42, "band_gap_eV": 3.82, "gap_is_direct": false, "least_direct_gap_eV": 4.08, "density_g_per_cm3": 2.16, "volume_Å3_per_atom": 27.52, "magnetic_order": "none", "dimensions_of_bonding": 3, "is_polar": false, "nearest_neighbours_Å": {"K–H": 2.65, "K–Br": 3.26}, "neighbours": {"K1": "2 H at 2.65 Å (180° apart) and 4 Br at 3.31 Å [KH₂Br₄ octahedron, angles 81 to 99°]", "K2": "3 H (1 at 2.74 and 2 at 2.88 Å) and 3 Br (1 at 3.26 and 2 at 3.32 Å) [KH₃Br₃ octahedron, uneven bonds, angles 80 to 96°]", "K3": "4 H (2 at 2.66, 1 at 2.85 and 1 at 2.91 Å) and 2 Br at 3.37 Å (Br–K–Br 79°) [KH₄Br₂ octahedron, uneven bonds, angles 79 to 107°]", "H1": "6 K (4 at 2.88 and 2 at 2.91 Å)", "H2": "5 K at 2.65 to 2.85 Å", "Br": "7 K at 3.26 to 3.37 Å"}, "shortest_distances_of_other_pairs_Å": {"K–K": 3.77}, "lowest_mixture_of_other_formulas": [{"formula": "KH", "space_group": "Fm-3m", "share_of_atoms": 0.6, "formation_energy_eV_per_atom": -0.309, "structure_is_from": "the Materials Project"}, {"formula": "KBr", "space_group": "Fm-3m", "share_of_atoms": 0.4, "formation_energy_eV_per_atom": -1.979, "structure_is_from": "the Materials Project"}], "energy_above_that_mixture_meV_per_atom": 17}, "structure": {"cell": {"a": 14.731, "b": 4.292, "c": 10.59, "beta": 124.72}, "sites": [["K", "2a", 0, 0, 0], ["K", "4i", 0.0817, 0, 0.4086], ["K", "4i", 0.3083, 0, 0.182], ["H", "2d", 0, 0.5, 0.5], ["H", "4i", 0.1142, 0, 0.8764], ["Br", "4i", 0.3256, 0, 0.733]], "relaxed_in": "r²SCAN+rVV10", "before_relaxation": {"source": "a calculated one from the Alexandria database", "space_group": "C2/m", "cell": {"a": 14.881, "b": 4.357, "c": 10.724, "beta": 124.53}, "sites": [["K", "2a", 0, 0, 0], ["K", "4i", 0.0818, 0, 0.4093], ["K", "4i", 0.3111, 0, 0.1817], ["H", "2d", 0, 0.5, 0.5], ["H", "4i", 0.1132, 0, 0.8756], ["Br", "4i", 0.3253, 0, 0.734]]}}, "notes_on_the_results": {"notes": ["The relaxed crystal is itself among the listed phases, one from Alexandria.", "No moments survive from a start with parallel spins.", "The band gap is indirect, from a point near k = (0, 0.4, 0) to the zone-boundary point k = (1, 0, −0.5). The least direct gap lies at a point near k = (0.9, 0, −0.53). Here k is in the reciprocal axes of the conventional cell."], "on_the_method": {"known_error": "On compounds with a large volume per atom in our tests, it missed measured formation enthalpies by 0.06 eV per atom and volumes by 1.7% on average. Its competing phases and elements may have used any of our builds. Put on one zero, their energies agreed within 0.13 meV per atom in nine of ten, but about one magnetic run in fifty ended in another state."}}, "run_times": {"relaxation_and_ground_state": ["The learned potential PET-MAD, first guess at the structure, which DFT may not use (10 atoms): 13 s on 4 vCPUs (AMD EPYC).", "r²SCAN+rVV10 single point (10 atoms, 40 k-points, spin-polarised): 15 s on 4 vCPUs (Intel Xeon).", "r²SCAN+rVV10 relaxation, 2 runs (10 atoms): 7 s (144 k-points, 2 steps) and 8 s (40 k-points, 5 steps) on 16 vCPUs (Intel Xeon).", "r²SCAN+rVV10 single point with band energies (10 atoms, 40 k-points, bands at 88 k-points): 9 s on 16 vCPUs (Intel Xeon).", "r²SCAN+rVV10 single point with band energies, 2 runs (10 atoms, 40 k-points): 7 s (bands at 25 k-points) and 14 s (bands at 22 k-points) on 4 vCPUs (Intel Xeon).", "Together these used 9.7 vCPU-minutes."]}}